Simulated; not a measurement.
{"formula": "Ru3(CO)6Cl6·8H2O", "space_group": "P-1", "property": "Mössbauer parameters", "of": {"nucleus": "99Ru"}, "method": {"name": "r²SCAN+rVV10", "program": "dft", "known_error": "In our tests its isomer shifts missed 11 measured ones by 0.06 mm/s on average, of a range of 1.9."}, "notes": ["The parameters are for atoms at rest. Velocities are for the γ ray of 89.4 keV. The coupling is eQVzz, for the excited level's tabulated quadrupole moment Q of +231 mb (Stone, IAEA, INDC(NDS)-0833, 2021). A site's number counts its element's sites in the structure's order.", "The isomer shift is against Ru metal, from the density at the nucleus by a straight line that is fitted to the measured shifts of 11 sites. Four of those are complex ions, which we calculated in salts of our own choice. We haven't compared this nucleus's calculated couplings with measured ones."], "caution": "The crystal's structure or ground state is in some doubt; see the notes after the results.", "values": {"sites": {"Ru1": {"isomer_shift_mm_per_s": -1.02, "quadrupole_coupling_mm_per_s": 0.18, "Vzz_1e21_V_per_m2": 2.31, "asymmetry": 0.7, "Vzz_axis": "at 71° to its shortest bond (to O)"}, "Ru2": {"isomer_shift_mm_per_s": -0.08, "quadrupole_coupling_mm_per_s": -0.24, "Vzz_1e21_V_per_m2": -3.11, "asymmetry": 0.79, "Vzz_axis": "at 76° to its shortest bond (to C)"}}, "mean_isomer_shift_mm_per_s": -0.4}, "structure": {"cell": {"a": 6.123, "b": 6.997, "c": 14.688, "alpha": 89.56, "beta": 99.67, "gamma": 116.13}, "sites": [["Ru", "1a", 0, 0, 0], ["Ru", "2i", 0.2504, 0.3793, 0.6727], ["H", "2i", 0.057, 0.031, 0.1812], ["H", "2i", 0.0946, 0.499, 0.1227], ["H", "2i", 0.2772, 0.3492, 0.9236], ["H", "2i", 0.2295, 0.7467, 0.0172], ["H", "2i", 0.2923, 0.4041, 0.0274], ["H", "2i", 0.3298, 0.8946, 0.9351], ["H", "2i", 0.322, 0.164, 0.1608], ["H", "2i", 0.3727, 0.6594, 0.1471], ["C", "2i", 0.097, 0.7888, 0.3406], ["C", "2i", 0.2153, 0.5955, 0.6046], ["C", "2i", 0.2655, 0.24, 0.5669], ["O", "2i", 0.1703, 0.0326, 0.1413], ["O", "2i", 0.1915, 0.7235, 0.5617], ["O", "2i", 0.2405, 0.5766, 0.0952], ["O", "2i", 0.1933, 0.8319, 0.9678], ["O", "2i", 0.2938, 0.2962, 0.9849], ["O", "2i", 0.3032, 0.8978, 0.3509], ["O", "2i", 0.2825, 0.1592, 0.5034], ["Cl", "2i", 0.2721, 0.567, 0.8155], ["Cl", "2i", 0.2959, 0.1019, 0.766], ["Cl", "2i", 0.3039, 0.4199, 0.3078]], "relaxed_in": "r²SCAN+rVV10", "starting_structure": "a measured one from the Crystallography Open Database"}, "ground_state": {"method": "r²SCAN+rVV10", "program": "dft", "energy_above_hull_meV_per_atom": 42, "magnetic_order": "none"}, "notes_on_the_results": {"notes": ["By Löwdin's projections, Ru1's d orbitals hold 6.88 electrons, and dxy + dx²−y² − (dxz + dyz)/2 − dz² is −0.05, with z along the axis of Vzz; Ru2's d orbitals hold 6.92 electrons, and dxy + dx²−y² − (dxz + dyz)/2 − dz² is −0.03, with z along the axis of Vzz. These counts move charge from anions to cations, so they compare only between sites with like neighbours, and to about 0.03 electron. A positive imbalance makes Vzz more positive, but uneven p orbitals, which aren't counted, often outweigh it.", "The remaining notes are on the crystal's structure and ground state.", "Its volume ends 6% smaller than in the measured structure from which it began. The calculation leaves out thermal and zero-point expansion.", "In our tests on crystals of molecules, so narrow a gap in r²SCAN+rVV10 was typically 25 to 40% narrower than HSE06's."]}, "run_times": {"this_property": ["r²SCAN+rVV10 single point with electric field gradients (45 atoms, 72 k-points): 26 s on 16 vCPUs (Intel Xeon).", "r²SCAN+rVV10 single point (45 atoms, 72 k-points): 51 s on 16 vCPUs (Intel Xeon).", "Together these used 21 vCPU-minutes."]}}